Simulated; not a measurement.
{"conductor": "MoSi2 (C11b)", "boundary": "(203)[010] symmetric tilt boundary", "disorientation_deg": 63, "series": ["The resistance of grain boundaries in MoSi2 (C11b): symmetric tilt about [010]", "The resistance of grain boundaries in MoSi2 (C11b): twins by 180° about the boundary's normal", "The resistance of the (203)[010] symmetric tilt boundary in C11b conductors"], "method": "Landauer transmission at zero bias between two semi-infinite perfect crystals, from plane-wave PAW DFT in our DFT code, in r²SCAN, PBEsol and LAK (the meta-GGA of Lebeda, Aschebrock and Kümmel), all on one structure. The junction's potential comes from a slab of 342 atoms, with about 25 Å or more of each crystal, k-points that span 57 Å or more, Fermi–Dirac occupations at 300 K and no search for lower electronic states. Each crystal's potential comes from a bulk run of its own. The plane waves fade out smoothly around 450 eV in r²SCAN, 300 eV in PBEsol and 570 eV in LAK. The conductance per area, G, is averaged over the electrons' energies at 300 K, with the atoms at rest, and is summed over 328 inequivalent k-points in r²SCAN, which the program refined. With G₁ and G₂ the perfect crystals' ballistic conductances, the specific resistance is 1/G − (1/G₁ + 1/G₂)/2, a formula that takes the arriving electrons' directions to be randomised. 1 fΩ m² is 10⁻¹⁵ Ω m². In r²SCAN, PBEsol and LAK we left out the program's second self-consistent run, at 300 K and on refined k-points.", "structure_found_by": "The clean boundary is flat, ordered and at 0 K. 5,485 trials on interatomic potentials, ranked by the learned potential PET-MAD, proposed its forms, at the crystal's own composition. r²SCAN relaxed the best in a periodic bicrystal, whose boundaries are about 15 Å apart, and this is the lowest that ended soundly, or the simplest that ties with it. It was then set between two perfect crystals at r²SCAN's lattice, which were held at the offset of that bicrystal's grains, and r²SCAN relaxed the 28 Å between them again, in a slab with about 7 Å or more of each.", "tests": "On 15 ordered grain boundaries in 11 conductors, 25 Å of each crystal in the slab changed the resistance by at most 0.5%. Relaxing a region about 10 Å thicker around each of those boundaries changed its resistance by at most 2%. As a second code, SIESTA with TBtrans repeated 200 of our smaller ordered boundaries in PBEsol, on the same structures and by the same formula. Of those, 95 had a guest, and 183 were drawn at random. It gave no result on 2 more. Our DFT code's whole resistance differed from SIESTA's by a median 1.3%, and by at most 20%.", "lab_check": "We found no usable measurement of the resistance of a boundary or fault in such a compound. On elemental metals' clean boundaries this method missed its lab check, as in earlier studies, since real polycrystals resisted up to several times as much.", "doubts": ["Some of these results are doubtful; see the notes after them."], "results": {"r²SCAN": {"specific_resistance_fOhm_m2": 15.5, "conductance_per_fOhm_m2": 0.04342, "perfect_crystal's_ballistic_conductance_per_fOhm_m2": 0.132, "percent_of_channels_reflected": 67.2, "program's_estimate_of_the_k_sum's_error_in_the_conductance_percent": 0.9}, "PBEsol": {"specific_resistance_fOhm_m2": 14.0, "conductance_per_fOhm_m2": 0.04801, "perfect_crystal's_ballistic_conductance_per_fOhm_m2": 0.147, "percent_of_channels_reflected": 67.4, "program's_estimate_of_the_k_sum's_error_in_the_conductance_percent": 0.7}, "LAK": {"specific_resistance_fOhm_m2": 17.5, "conductance_per_fOhm_m2": 0.03843, "perfect_crystal's_ballistic_conductance_per_fOhm_m2": 0.117, "percent_of_channels_reflected": 67.3, "program's_estimate_of_the_k_sum's_error_in_the_conductance_percent": 1.0}}, "range_across_methods_as_percent_of_their_mean": 22.1, "resistivity_that_one_such_boundary_across_a_line_every_10_nm_would_add_uOhm_cm": {"r²SCAN": 155, "PBEsol": 140, "LAK": 175}, "copper_calculated_likewise": {"boundary": "Σ5 (210)[001] symmetric tilt boundary", "specific_resistance_fOhm_m2": {"r²SCAN": 0.142, "PBEsol": 0.14, "LAK": 0.146}, "this_boundary's_over_that": {"r²SCAN": 110, "PBEsol": 100, "LAK": 120}}, "the_boundary": {"about": "In r²SCAN, for the clean boundary in the periodic bicrystal. A bond joins unlike atoms within 3.28 Å. An atom is disturbed if its neighbours lie, as a root mean square, over a tenth of the shortest bond from their places in either grain.", "lattice_constants_A": [3.202, 3.202, 7.818], "energy_J_m2": 2.106, "excess_volume_A3_per_A2": 0.29, "repeat's_area_A2": 58.8, "the_boundary's_plane_is": "no mirror or glide plane", "disturbed_atoms_per_nm2": 46.0, "net_bonds_missing_per_nm2": 10.2, "shortest_distances_A": {"bicrystal": {"Mo–Mo": 3.1, "Mo–Si": 2.42, "Si–Si": 2.23}, "bulk": {"Mo–Mo": 3.2, "Mo–Si": 2.6, "Si–Si": 2.58}}}, "its_electrons": {"method": "r²SCAN", "percent_reflected_at_0.15_eV_below_the_Fermi_level_at_it_and_0.15_eV_above": [58, 67, 67]}, "structure": {"repeat_in_the_plane_A": [[3.2018, 0.0, 0.0], [0.0, 18.3509, 0.0]], "lower_crystal": {"fills_the_heights_below_A": 1.383, "vectors_A": [[3.2018, 0.0, 0.0], [0.0, 18.3509, 0.0], [-1.6009, 4.1688, 0.682]], "atoms_A": [["Mo", 1.601, 17.089, 7.862], ["Si", 1.601, 19.323, 9.234], ["Si", 1.601, 21.517, 10.582]]}, "atoms_between_A": [["Si", 0.0, 4.037, 1.705], ["Mo", 0.0, 16.275, 1.721], ["Si", 0.0, 10.163, 1.728], ["Si", 1.601, 8.195, 2.398], ["Mo", 1.601, 2.099, 2.408], ["Si", 1.601, 14.338, 2.406], ["Si", 0.0, 12.363, 3.076], ["Mo", 0.0, 6.267, 3.097], ["Si", 0.0, 0.167, 3.087], ["Si", 1.601, 16.541, 3.752], ["Mo", 1.601, 10.429, 3.767], ["Si", 1.601, 4.336, 3.785], ["Si", 0.0, 2.369, 4.441], ["Mo", 0.0, 14.603, 4.436], ["Si", 0.0, 8.494, 4.47], ["Si", 1.601, 6.529, 5.142], ["Mo", 1.601, 0.432, 5.119], ["Si", 1.601, 12.663, 5.132], ["Si", 0.0, 10.687, 5.807], ["Mo", 0.0, 4.601, 5.83], ["Si", 0.0, 16.844, 5.802], ["Si", 1.601, 14.866, 6.47], ["Mo", 1.601, 8.756, 6.514], ["Si", 1.601, 2.672, 6.511], ["Si", 0.0, 0.698, 7.149], ["Mo", 0.0, 12.925, 7.158], ["Si", 0.0, 6.829, 7.227], ["Mo", 1.601, 17.115, 7.818], ["Si", 1.601, 10.986, 7.858], ["Si", 1.601, 4.868, 7.886], ["Si", 0.0, 15.174, 8.521], ["Mo", 0.0, 2.936, 8.547], ["Si", 0.0, 9.016, 8.575], ["Si", 1.601, 13.203, 9.188], ["Si", 1.601, 0.998, 9.187], ["Mo", 1.601, 7.089, 9.278], ["Si", 0.0, 17.37, 9.863], ["Mo", 0.0, 11.242, 9.891], ["Si", 0.0, 5.164, 9.991], ["Mo", 1.601, 15.46, 10.51], ["Si", 1.601, 3.209, 10.596], ["Si", 1.601, 9.308, 10.698], ["Si", 0.0, 13.524, 11.232], ["Mo", 0.0, 1.264, 11.212], ["Si", 0.0, 7.359, 11.353], ["Si", 1.601, 11.615, 11.81], ["Si", 1.601, 17.66, 11.901], ["Mo", 1.601, 5.403, 12.036], ["Si", 0.0, 15.736, 12.645], ["Si", 0.0, 3.51, 12.748], ["Mo", 0.0, 9.569, 12.754], ["Si", 1.601, 1.614, 13.092], ["Mo", 1.601, 13.87, 13.151], ["Si", 1.601, 7.528, 13.347], ["Mo", 0.0, 17.939, 13.912], ["Si", 1.601, 11.421, 14.066], ["Si", 0.0, 5.516, 14.364], ["Mo", 1.601, 3.624, 14.747], ["Si", 1.601, 16.051, 14.797], ["Si", 0.0, 13.277, 14.959], ["Si", 1.601, 8.922, 15.095], ["Si", 1.601, 1.11, 15.304], ["Mo", 0.0, 10.671, 15.842], ["Mo", 1.601, 6.504, 16.186], ["Si", 0.0, 17.475, 16.288], ["Si", 1.601, 12.479, 16.705], ["Mo", 0.0, 2.034, 16.95], ["Si", 0.0, 8.303, 16.989], ["Si", 0.0, 14.368, 17.082], ["Si", 1.601, 4.095, 17.374], ["Mo", 1.601, 16.203, 17.755], ["Si", 1.601, 10.222, 17.848], ["Si", 0.0, 6.004, 18.172], ["Si", 0.0, 18.265, 18.463], ["Mo", 0.0, 12.099, 18.598], ["Si", 1.601, 1.868, 18.953], ["Mo", 1.601, 7.956, 19.043], ["Si", 1.601, 14.036, 19.154], ["Mo", 0.0, 3.791, 19.619], ["Si", 0.0, 16.004, 19.771], ["Si", 0.0, 9.855, 19.833], ["Si", 1.601, 5.704, 20.319], ["Mo", 1.601, 17.955, 20.427], ["Si", 1.601, 11.837, 20.56], ["Si", 0.0, 1.561, 21.063], ["Si", 0.0, 7.651, 21.077], ["Mo", 0.0, 13.789, 21.206], ["Si", 1.601, 3.523, 21.679], ["Si", 1.601, 15.725, 21.835], ["Mo", 1.601, 9.588, 21.85], ["Mo", 0.0, 5.433, 22.426], ["Si", 0.0, 17.705, 22.471], ["Si", 0.0, 11.533, 22.551], ["Si", 1.601, 13.522, 23.204], ["Mo", 1.601, 1.287, 23.123], ["Si", 1.601, 7.356, 23.149], ["Si", 0.0, 9.327, 23.862], ["Mo", 0.0, 15.47, 23.873], ["Si", 0.0, 3.216, 23.8], ["Si", 1.601, 5.171, 24.474], ["Mo", 1.601, 11.276, 24.565], ["Si", 1.601, 17.404, 24.533], ["Si", 0.0, 1.023, 25.173], ["Mo", 0.0, 7.099, 25.202], ["Si", 0.0, 13.219, 25.242], ["Si", 1.601, 15.199, 25.898], ["Mo", 1.601, 2.946, 25.865], ["Si", 1.601, 9.036, 25.909], ["Si", 0.0, 11.014, 26.586], ["Mo", 0.0, 17.137, 26.573], ["Si", 0.0, 4.876, 26.561], ["Si", 1.601, 6.842, 27.241], ["Mo", 1.601, 12.959, 27.264], ["Si", 1.601, 0.717, 27.251], ["Si", 0.0, 2.684, 27.914], ["Mo", 0.0, 8.778, 27.938], ["Si", 0.0, 14.895, 27.951], ["Si", 1.601, 16.864, 28.613], ["Mo", 1.601, 4.612, 28.609], ["Si", 1.601, 10.722, 28.643]], "upper_crystal": {"fills_the_heights_above_A": 28.957, "vectors_A": [[-3.2018, 0.0, 0.0], [0.0, -18.3509, 0.0], [1.6009, -4.1688, 0.682]], "atoms_A": [["Mo", 1.601, 1.262, 23.16], ["Si", 1.601, -0.972, 24.532], ["Si", 1.601, -3.166, 25.88]]}}, "notes_on_the_results": {"doubts": ["In r²SCAN, PBEsol and LAK: a crystal has few channels. ", "In the transmission's longer slab r²SCAN leaves a force of 0.17 eV/Å on a relaxed atom."]}, "run_times": ["r²SCAN relaxation between two leads, in our DFT code (180 atoms): 308 s on 32 vCPUs (Intel Xeon).", "r²SCAN transmission in our DFT code (342 atoms): 272 s on one H100.", "PBEsol transmission in our DFT code (342 atoms): 216 s on one H100.", "LAK transmission in our DFT code (342 atoms): 452 s on one H100."]}